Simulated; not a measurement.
{"formula": "Y2Hf2N3", "space_group": "C2/m", "property": "Bader charges", "method": {"name": "r²SCAN, with Bader's analysis of the density", "program": "our DFT code", "known_error": "In our tests on over 100 crystals, our DFT code's and VASP's mean charges of an element differed by 0.01 e in the median, and by about 0.3 e at most, in perchlorates, where our DFT code's match a calculation with all the electrons."}, "notes": ["A Bader charge is not an oxidation state: in a salt it's usually smaller, and in an alloy it also counts how the atoms share the space.", "Our own script averages the atoms' charges, and gives any maximum of the density on a bond between two like atoms of a non-metal or metalloid to those atoms.", "Electrons between the atoms, as in an electride, count as an atom's unless the density has a maximum there.", "The values leave out spin–orbit coupling."], "structure": {"cell": {"a": 11.476, "b": 3.37, "c": 5.707, "beta": 106.08}, "sites": [["Y", "4i", 0.3819, 0, 0.1521], ["Hf", "4i", 0.1407, 0, 0.348], ["N", "2a", 0, 0, 0], ["N", "4i", 0.2521, 0, 0.7378]], "relaxed_in": "r²SCAN", "starting_structure": "a calculated one from the Alexandria database"}, "values": {"mean_charges_e": {"Y": 1.69, "Hf": 1.3, "N": -1.99}, "mean_basin_volumes_Å3": {"Y": 14.2, "Hf": 17.7, "N": 14.0}}, "ground_state": {"method": "r²SCAN", "program": "our DFT code", "energy_above_hull_meV_per_atom": 45, "magnetic_order": "none"}, "run_times": {"this_property": ["Our DFT code, r²SCAN single point with Bader charges (7 atoms, 972 k-points): 12 s on 16 vCPUs (AMD EPYC)."]}}